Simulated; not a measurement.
{"formula": "C19H11NO2RuS", "space_group": "P-1", "property": "Bader charges", "method": {"name": "r²SCAN+rVV10, with Bader's analysis of the density", "program": "our DFT code", "known_error": "In our tests on over 100 crystals, our DFT code's and VASP's mean charges of an element differed by 0.01 e in the median, and by about 0.3 e at most, in perchlorates, where our DFT code's match a calculation with all the electrons."}, "notes": ["Sites are numbered by element in the order of the structure's list, and are given only where an element's atoms differ by 0.05 e or more.", "A Bader charge is not an oxidation state: in a salt it's usually smaller, and in an alloy it also counts how the atoms share the space.", "Our own script averages the atoms' charges, and gives any maximum of the density on a bond between two like atoms of a non-metal or metalloid to those atoms.", "The remaining notes are on the crystal's structure and ground state.", "In a crystal of molecules, the gap in r²SCAN+rVV10 was typically 35 to 45% narrower than by G₀W₀ in our tests."], "structure": {"cell": {"a": 8.596, "b": 9.518, "c": 10.201, "alpha": 105.36, "beta": 90.28, "gamma": 108.84}, "sites": [["N", "2i", 0.2263, 0.2197, 0.304], ["H", "2i", 0.029, 0.3708, 0.1234], ["H", "2i", 0.1089, 0.4714, 0.5254], ["H", "2i", 0.1559, 0.8349, 0.9617], ["H", "2i", 0.2644, 0.718, 0.6957], ["H", "2i", 0.2838, 0.5966, 0.2084], ["H", "2i", 0.3101, 0.4642, 0.9742], ["H", "2i", 0.3597, 0.7116, 0.9256], ["H", "2i", 0.3972, 0.0748, 0.0278], ["H", "2i", 0.4092, 0.2903, 0.9351], ["H", "2i", 0.4587, 0.3257, 0.4082], ["H", "2i", 0.5093, 0.5704, 0.3469], ["Ru", "2i", 0.156, 0.0269, 0.381], ["C", "2i", 0.0375, 0.914, 0.8227], ["C", "2i", 0.0411, 0.037, 0.7681], ["C", "2i", 0.106, 0.2269, 0.2216], ["C", "2i", 0.1207, 0.3285, 0.653], ["C", "2i", 0.126, 0.3635, 0.1866], ["C", "2i", 0.1553, 0.471, 0.6243], ["C", "2i", 0.1627, 0.9282, 0.9179], ["C", "2i", 0.1722, 0.178, 0.8155], ["C", "2i", 0.1836, 0.3217, 0.7784], ["C", "2i", 0.243, 0.6092, 0.7196], ["C", "2i", 0.2487, 0.9066, 0.2548], ["C", "2i", 0.2686, 0.4898, 0.2337], ["C", "2i", 0.2674, 0.4646, 0.8743], ["C", "2i", 0.2961, 0.6054, 0.8471], ["C", "2i", 0.297, 0.0637, 0.9565], ["C", "2i", 0.3017, 0.1862, 0.9055], ["C", "2i", 0.3405, 0.0989, 0.5184], ["C", "2i", 0.3661, 0.3406, 0.3461], ["C", "2i", 0.3929, 0.4773, 0.3127], ["O", "2i", 0.3023, 0.8317, 0.172], ["O", "2i", 0.4561, 0.14, 0.5941], ["S", "2i", 0.0102, 0.8294, 0.4777]], "relaxed_in": "r²SCAN+rVV10", "starting_structure": "a measured one from the Crystallography Open Database"}, "values": {"mean_charges_e": {"N": -1.29, "H": 0.06, "Ru": 1.01, "C": 0.12, "O": -1.21, "S": -0.23}, "charges_of_unlike_sites_e": {"H1": 0.08, "H2": 0.06, "H3": 0.05, "H4": 0.06, "H5": 0.1, "H6": 0.05, "H7": 0.05, "H8": 0.04, "H9": 0.04, "H10": 0.08, "H11": 0.08, "C1": 0.0, "C2": -0.19, "C3": 0.48, "C4": -0.18, "C5": -0.01, "C6": -0.03, "C7": -0.04, "C8": -0.02, "C9": -0.01, "C10": -0.04, "C11": 1.0, "C12": -0.03, "C13": -0.05, "C14": -0.04, "C15": -0.03, "C16": -0.04, "C17": 0.98, "C18": 0.52, "C19": -0.01}, "mean_basin_volumes_Å3": {"N": 11.8, "H": 6.5, "Ru": 13.2, "C": 10.7, "O": 19.5, "S": 22.8}}, "ground_state": {"method": "r²SCAN+rVV10", "program": "our DFT code", "energy_above_hull_meV_per_atom": 221, "magnetic_order": "none"}, "notes_on_the_results": {"notes": ["The basins leave out 5% of the cell, where the density is under 0.001 electrons per bohr³."]}, "run_times": {"this_property": ["Our DFT code, r²SCAN+rVV10 single point with Bader charges (70 atoms, 60 k-points): 68 s on 16 vCPUs (Intel Xeon)."]}}